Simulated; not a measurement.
{"formula": "Sc3C4", "space_group": "P4/mnc", "property": "pair of antisites", "of": {"defect": "C and Sc on each other's sites", "ends_as": "another defect, in which an exchanged atom lies far from the site that it was given", "charge": 0}, "method": {"name": "r²SCAN supercell, relaxed in a fixed cell", "program": "dft", "known_error": "It wasn't checked against measurement; in seven tests a larger cell changed it by up to 0.34 eV, and may change it by more where the two atoms aren't neighbours or leave their sites."}, "notes": ["Two nearby atoms of unlike elements, from among C and Sc, were exchanged in a supercell of 140 atoms that repeats every 10.6 Å, and all atoms were relaxed in the fixed cell.", "An element's sites are numbered in the order in which the structure lists them."], "caution": "Some of these results are doubtful; see the notes after them.", "structure": {"cell": {"a": 7.502, "c": 15.034}, "sites": [["Sc", "2a", 0, 0, 0], ["Sc", "4e", 0, 0, 0.3123], ["Sc", "8h", 0.1985, 0.4032, 0], ["Sc", "16i", 0.1, 0.7127, 0.1434], ["C", "4e", 0, 0, 0.1569], ["C", "4e", 0, 0, 0.4574], ["C", "8g", 0.3502, 0.8502, 0.25], ["C", "8h", 0.1063, 0.6966, 0], ["C", "16i", 0.0975, 0.3071, 0.3322]], "relaxed_in": "r²SCAN", "starting_structure": "a calculated one from the Materials Project"}, "values": {"energy_to_exchange_two_nearby_atoms_eV": 6.23}, "ground_state": {"method": "r²SCAN", "program": "dft", "energy_above_hull_meV_per_atom": 0, "magnetic_order": "none"}, "notes_on_the_results": {"notes": ["The cheapest pair that stays exchanged is C2–Sc4 (4.40 Å), whose exchange takes 6.23 eV.", "The exchanged Sc ends 0.8 Å and the exchanged C ends 1.1 Å from the site that it was given, so the energy is that of what the swap turns into, and not of a plain pair of antisites. The distances that shorten by 0.4 Å or more, to under 3.6 Å, are 2 Sc–Sc from 3.41 to 2.92 Å, 1 C–C from 2.16 to 1.33 Å, 1 C–C from 2.29 to 1.36 Å, 1 C–Sc from 3.01 to 2.21 Å, 2 C–Sc from 3.10 to 2.29 Å, 2 Sc–Sc from 3.72 to 3.29 Å and 18 more, which may include new bonds. Besides, 2 Sc and 1 C move by 0.7 to 1.1 Å.", "A learned potential (PET-OMat) gave DFT its first guesses, and looked for other minima only for other pairs. Also relaxed: C2–Sc4 (5.01 Å), 0.21 eV higher; C5–Sc4 (3.53 Å), 0.76 eV higher; C3–Sc3 (3.80 Å), 2.83 eV higher; C5–Sc1 (4.19 Å), 3.36 eV higher; C4–Sc2 (4.34 Å), 3.96 eV higher. Part of that comparison is only on the relaxation's coarser k-points. C2–Sc2 (2.18 Å), C2–Sc3 (2.46 Å), C5–Sc3 (2.52 Å), C2–Sc4 (3.72 Å), C3–Sc1 (4.72 Å), C3–Sc4 (2.67 Å), C1–Sc4 (2.29 Å), C5–Sc4 (2.39 Å), C5–Sc4 (2.46 Å), C4–Sc4 (2.16 Å), C5–Sc4 (2.41 Å), C4–Sc3 (2.31 Å), C5–Sc2 (2.44 Å), C4–Sc3 (2.41 Å), C1–Sc1 (2.36 Å), C4–Sc3 (2.36 Å), C4–Sc1 (2.41 Å), C3–Sc4 (2.51 Å), C3–Sc2 (3.01 Å), C1–Sc2 (2.34 Å), C5–Sc4 (3.20 Å), C5–Sc3 (4.22 Å), C1–Sc4 (4.53 Å) and C3–Sc4 (3.18 Å) don't count, since on relaxing one of the two atoms goes back to its own site, or to another site of its element, or a like atom takes the site that it left. Further pairs were relaxed only with that potential, which puts C1–Sc4 (5.06 Å), C4–Sc4 (4.06 Å), C4–Sc4 (3.96 Å) and 17 more higher, though it can misrank them. The relaxation kept any symmetry that the pair has, which may be all that stops its atoms from going back."]}, "run_times": {"this_property": ["Choice of a supercell, 2 runs: 2 s each on 16 vCPUs (AMD EPYC).", "The learned potential PET-OMat, relaxations of a supercell with an antisite pair, 2 runs (140 atoms, 25 defect positions): 5.7 to 6.1 min each on 16 vCPUs (AMD EPYC).", "r²SCAN relaxation in a fixed cell, 34 runs (140 atoms, 8 k-points): from 1.7 min (7 steps) to 7.9 min (30 steps) on 16 vCPUs (AMD EPYC), summing to 2.2 h.", "r²SCAN single point, 65 runs: from 51 s (70 atoms, 192 k-points) to 4.4 min (140 atoms, 8 k-points, spin-polarised) on 16 vCPUs (AMD EPYC), summing to 2.8 h.", "r²SCAN single point (70 atoms, 16 k-points): 32 s on 4 vCPUs (AMD EPYC).", "r²SCAN single point, 2 runs (140 atoms, 96 k-points): 6.0 to 7.6 min each on 32 vCPUs (AMD EPYC).", "Together these used 91 vCPU-hours.", "Its runs, timed or not, include those on the perfect crystal."]}}